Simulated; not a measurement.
{"formula": "C16H16Cl2GaNO3", "space_group": "P-1", "property": "orbital make-up of the electronic states", "method": {"name": "r²SCAN+rVV10, with Löwdin's projections of the states", "program": "our DFT code", "known_error": "In our tests on 61 crystals, our DFT code and VASP agreed within 0.05 eV on a centre and 1 point on a share nine times in ten, but another choice of orbitals often changes a share by 10 to 60% of itself, and typically moves a centre by 0.1 eV, or by 0.3 for an early metal's d and 0.7 for a metal's p."}, "notes": ["Our DFT code projects the states on free atoms' orbitals, made orthogonal by Löwdin's method, and our own script averages over energy, so counts and shares are approximate.", "A shell's centre is the mean energy of the middle 80% of its filled states, over all its element's atoms, and its marks are the means around their 10% and 90% points. Its count includes its share of the bonds, so a formally empty shell has one too.", "What a shell has below the lowest energy that is counted, as in the 2s bands of N, O and F, is left out, so its count can be short.", "Energies are from the valence-band top, and states are counted down to −12 eV, or −17 for Ga 4s. A shell may have gaps between its marks, so its centre is a mean and needn't be a level. Weight in a distant band can pull a mark far out, and the centre too.", "The shares of the highest filled and the lowest empty state are means over any states that are degenerate with them. Those within 0.3 eV can differ, since a flatter band nearby can outweigh that state.", "The rest of the states lies in shells that aren't named, such as most elements' outer s, or in no orbital, as between the atoms."], "caution": "The crystal's structure or ground state is in some doubt; see the notes after the results.", "structure": {"cell": {"a": 7.404, "b": 10.075, "c": 11.498, "alpha": 96.33, "beta": 94.31, "gamma": 110.88}, "sites": [["N", "2i", 0.209, 0.2537, 0.4028], ["H", "2i", 0.0497, 0.8524, 0.802], ["H", "2i", 0.0934, 0.7059, 0.9507], ["H", "2i", 0.1005, 0.5569, 0.0782], ["H", "2i", 0.0997, 0.0575, 0.297], ["H", "2i", 0.1292, 0.4037, 0.7204], ["H", "2i", 0.0987, 0.8423, 0.3317], ["H", "2i", 0.1851, 0.6846, 0.4588], ["H", "2i", 0.1357, 0.5314, 0.6257], ["H", "2i", 0.2575, 0.3771, 0.9247], ["H", "2i", 0.3409, 0.5594, 0.7284], ["H", "2i", 0.331, 0.6726, 0.2599], ["H", "2i", 0.3536, 0.7832, 0.6591], ["H", "2i", 0.3673, 0.2823, 0.8259], ["H", "2i", 0.3908, 0.0716, 0.21], ["H", "2i", 0.4096, 0.9539, 0.0878], ["H", "2i", 0.3859, 0.8884, 0.8519], ["Ga", "2i", 0.3321, 0.3801, 0.5553], ["C", "2i", -0.0105, 0.655, 0.8726], ["C", "2i", 0.035, 0.2618, 0.2114], ["C", "2i", 0.1184, 0.4918, 0.1438], ["C", "2i", 0.1665, 0.3259, 0.3128], ["C", "2i", 0.1694, 0.1152, 0.3842], ["C", "2i", 0.1701, 0.8837, 0.4211], ["C", "2i", 0.2146, 0.0306, 0.4638], ["C", "2i", 0.2175, 0.7965, 0.4912], ["C", "2i", 0.2219, 0.4779, 0.6682], ["C", "2i", 0.248, 0.558, 0.2452], ["C", "2i", 0.2701, 0.4758, 0.3311], ["C", "2i", 0.306, 0.0883, 0.5809], ["C", "2i", 0.309, 0.2892, 0.9093], ["C", "2i", 0.3143, 0.8532, 0.6058], ["C", "2i", 0.3593, -0.0041, 0.6499], ["C", "2i", 0.4871, 0.0248, 0.1686], ["O", "2i", 0.3425, 0.2197, 0.6286], ["O", "2i", 0.3855, 0.5321, 0.4337], ["O", "2i", 0.4563, 0.0616, 0.7581], ["Cl", "2i", 0.1082, 0.1256, 0.9078], ["Cl", "2i", 0.4951, 0.3148, 0.0261]], "relaxed_in": "r²SCAN+rVV10", "starting_structure": "a measured one from the Crystallography Open Database"}, "values": {"filled_shells": {"N 2p": {"electrons_per_atom": 3.4, "centre_eV": -5.63, "lower_mark_eV": -9.6, "upper_mark_eV": -1.9}, "H 1s": {"electrons_per_atom": 0.6, "centre_eV": -5.86, "lower_mark_eV": -9.3, "upper_mark_eV": -3.4}, "Ga 4s": {"electrons_per_atom": 0.7, "centre_eV": -7.04, "lower_mark_eV": -12.1, "upper_mark_eV": -2.5}, "Ga 4p": {"electrons_per_atom": 0.9, "centre_eV": -4.83, "lower_mark_eV": -8.9, "upper_mark_eV": -2.0}, "C 2p": {"electrons_per_atom": 2.7, "centre_eV": -5.38, "lower_mark_eV": -9.3, "upper_mark_eV": -1.5}, "O 2p": {"electrons_per_atom": 4.5, "centre_eV": -4.67, "lower_mark_eV": -8.5, "upper_mark_eV": -1.3}, "Cl 3p": {"electrons_per_atom": 5.0, "centre_eV": -3.81, "lower_mark_eV": -6.8, "upper_mark_eV": -2.6}}, "shares_within_0.3_eV_of_the_valence_band_top_percent": {"C 2p": 62, "O 2p": 30, "N 2p": 3, "H 1s": 1, "the rest": 2}, "shares_within_0.3_eV_of_the_conduction_band_bottom_percent": {"C 2p": 75, "N 2p": 16, "O 2p": 5, "the rest": 4}, "shares_of_the_highest_filled_state_percent": {"C 2p": 65, "O 2p": 27, "N 2p": 5, "H 1s": 1, "the rest": 2}, "shares_of_the_lowest_empty_state_percent": {"C 2p": 75, "N 2p": 15, "O 2p": 5, "the rest": 4}}, "ground_state": {"method": "r²SCAN+rVV10", "program": "our DFT code", "energy_above_hull_meV_per_atom": 261, "magnetic_order": "none"}, "notes_on_the_results": {"notes": ["The remaining notes are on the crystal's structure and ground state.", "Its volume ends 5% smaller than in the measured structure from which it began. The calculation leaves out thermal and zero-point expansion.", "In our tests on crystals of molecules, so narrow a gap in r²SCAN+rVV10 was typically 25 to 40% narrower than HSE06's, which may itself be too narrow."]}, "run_times": {"this_property": ["Our DFT code, r²SCAN+rVV10 single point with density of states (78 atoms, 36 k-points, 240-point k-mesh for the density of states): 3.1 min on 16 vCPUs (AMD EPYC)."]}}